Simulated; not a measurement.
{"formula": "LaNi5As2", "space_group": "Immm", "property": "Bader charges", "method": {"name": "r²SCAN, with Bader's analysis of the density", "program": "our DFT code", "known_error": "In our tests on over 100 crystals, our DFT code's and VASP's mean charges of an element differed by 0.01 e in the median, and by about 0.3 e at most, in perchlorates, where our DFT code's match a calculation with all the electrons."}, "notes": ["A Bader charge is not an oxidation state: in a salt it's usually smaller, and in an alloy it also counts how the atoms share the space.", "Our own script averages the atoms' charges, and gives any maximum of the density on a bond between two like atoms of a non-metal or metalloid to those atoms.", "Electrons between the atoms, as in an electride, count as an atom's unless the density has a maximum there."], "caution": "The crystal's structure or ground state is in some doubt; see the notes after the results.", "structure": {"cell": {"a": 3.87, "b": 6.542, "c": 9.237}, "sites": [["La", "2a", 0, 0, 0], ["Ni", "2d", 0.5, 0, 0.5], ["Ni", "8l", 0, 0.1835, 0.3581], ["As", "4j", 0.5, 0, 0.256]], "relaxed_in": "r²SCAN", "starting_structure": "a calculated one from the Alexandria database"}, "values": {"mean_charges_e": {"La": 1.53, "Ni": -0.08, "As": -0.56}, "mean_basin_volumes_Å3": {"La": 19.9, "Ni": 12.7, "As": 16.8}}, "ground_state": {"method": "r²SCAN", "program": "our DFT code", "energy_above_hull_meV_per_atom": 95, "magnetic_order": "ferromagnetic", "kind_of_order_is_decided_in_this_method": false}, "notes_on_the_results": {"notes": ["The remaining notes are on the crystal's structure and ground state.", "The magnetic order is undecided, since the lowest states are too close to rank with confidence. DFT often gives a metal weak moments that the real one lacks, so this one's may not be real."]}, "run_times": {"this_property": ["Our DFT code, r²SCAN single point with Bader charges (8 atoms, 864 k-points, spin-polarised): 48 s on 16 vCPUs (AMD EPYC)."]}}